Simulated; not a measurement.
{"formula": "C14H14Fe2O8Se", "space_group": "P-1", "property": "electric field gradients and quadrupole couplings", "method": {"name": "r²SCAN+rVV10", "program": "dft", "known_error": "In our tests on 74 crystals, 83 quadrupole couplings of various elements lay typically 10% from the measured ones, and within 25% four times in five, though small ones can be far off."}, "notes": ["The gradients are for atoms at rest. Vzz is the tensor's principal value of largest size. A coupling is the size of eQVzz/h, for the isotope's tabulated quadrupole moment Q (Stone, IAEA, INDC(NDS)-0833, 2021). A site's number counts its element's sites in the structure's order.", "Our tests had no ²H. Where water or a CH₃, NH₃ or NH₄ group turns, a measured coupling is an average, and can be far smaller.", "The remaining notes are on the crystal's structure and ground state.", "In a crystal of molecules, the gap in r²SCAN+rVV10 was typically 35 to 45% narrower than by G₀W₀ in our tests."], "caution": "Some of these results are doubtful; see the notes after them.", "values": {"sites": {"Fe1": {"Vzz_1e21_V_per_m2": -2.61, "asymmetry": 0.85}, "Fe2": {"Vzz_1e21_V_per_m2": 9.25, "asymmetry": 0.77}, "H1": {"Vzz_1e21_V_per_m2": 2.68, "asymmetry": 0.08, "isotope": "2H", "quadrupole_coupling_size_MHz": 0.185, "highest_NQR_line_MHz": 0.143}, "H2": {"Vzz_1e21_V_per_m2": 2.86, "asymmetry": 0.03, "isotope": "2H", "quadrupole_coupling_size_MHz": 0.198, "highest_NQR_line_MHz": 0.15}, "H3": {"Vzz_1e21_V_per_m2": 2.74, "asymmetry": 0.04, "isotope": "2H", "quadrupole_coupling_size_MHz": 0.19, "highest_NQR_line_MHz": 0.144}, "H4": {"Vzz_1e21_V_per_m2": 2.61, "asymmetry": 0.06, "isotope": "2H", "quadrupole_coupling_size_MHz": 0.181, "highest_NQR_line_MHz": 0.138}, "H5": {"Vzz_1e21_V_per_m2": 2.82, "asymmetry": 0.03, "isotope": "2H", "quadrupole_coupling_size_MHz": 0.195, "highest_NQR_line_MHz": 0.148}, "H6": {"Vzz_1e21_V_per_m2": 2.68, "asymmetry": 0.07, "isotope": "2H", "quadrupole_coupling_size_MHz": 0.186, "highest_NQR_line_MHz": 0.143}, "H7": {"Vzz_1e21_V_per_m2": 2.78, "asymmetry": 0.03, "isotope": "2H", "quadrupole_coupling_size_MHz": 0.192, "highest_NQR_line_MHz": 0.145}, "H8": {"Vzz_1e21_V_per_m2": 2.83, "asymmetry": 0.02, "isotope": "2H", "quadrupole_coupling_size_MHz": 0.196, "highest_NQR_line_MHz": 0.148}, "H9": {"Vzz_1e21_V_per_m2": 2.79, "asymmetry": 0.03, "isotope": "2H", "quadrupole_coupling_size_MHz": 0.193, "highest_NQR_line_MHz": 0.146}, "H10": {"Vzz_1e21_V_per_m2": 2.81, "asymmetry": 0.03, "isotope": "2H", "quadrupole_coupling_size_MHz": 0.194, "highest_NQR_line_MHz": 0.147}, "H11": {"Vzz_1e21_V_per_m2": 2.77, "asymmetry": 0.03, "isotope": "2H", "quadrupole_coupling_size_MHz": 0.191, "highest_NQR_line_MHz": 0.145}, "H12": {"Vzz_1e21_V_per_m2": 2.87, "asymmetry": 0.01, "isotope": "2H", "quadrupole_coupling_size_MHz": 0.198, "highest_NQR_line_MHz": 0.149}, "H13": {"Vzz_1e21_V_per_m2": 2.8, "asymmetry": 0.03, "isotope": "2H", "quadrupole_coupling_size_MHz": 0.194, "highest_NQR_line_MHz": 0.147}, "H14": {"Vzz_1e21_V_per_m2": 2.78, "asymmetry": 0.03, "isotope": "2H", "quadrupole_coupling_size_MHz": 0.192, "highest_NQR_line_MHz": 0.145}, "C1": {"Vzz_1e21_V_per_m2": -6.84, "asymmetry": 0.02}, "C2": {"Vzz_1e21_V_per_m2": 4.74, "asymmetry": 0.31}, "C3": {"Vzz_1e21_V_per_m2": -6.46, "asymmetry": 0.08}, "C4": {"Vzz_1e21_V_per_m2": -4.08, "asymmetry": 0.89}, "C5": {"Vzz_1e21_V_per_m2": 3.9, "asymmetry": 0.25}, "C6": {"Vzz_1e21_V_per_m2": 0.74, "asymmetry": 0.18}, "C7": {"Vzz_1e21_V_per_m2": 0.45, "asymmetry": 0.56}, "C8": {"Vzz_1e21_V_per_m2": 2.69, "asymmetry": 0.31}, "C9": {"Vzz_1e21_V_per_m2": -6.49, "asymmetry": 0.06}, "C10": {"Vzz_1e21_V_per_m2": -6.79, "asymmetry": 0.04}, "C11": {"Vzz_1e21_V_per_m2": -6.42, "asymmetry": 0.07}, "C12": {"Vzz_1e21_V_per_m2": 0.84, "asymmetry": 0.27}, "C13": {"Vzz_1e21_V_per_m2": 0.65, "asymmetry": 0.17}, "C14": {"Vzz_1e21_V_per_m2": -6.73, "asymmetry": 0.18}, "O1": {"Vzz_1e21_V_per_m2": -17.7, "asymmetry": 0.98, "isotope": "17O", "quadrupole_coupling_size_MHz": 10.9, "highest_NQR_line_MHz": 2.9}, "O2": {"Vzz_1e21_V_per_m2": -1.54, "asymmetry": 0.31, "Vzz_axis": "towards a neighbouring C", "isotope": "17O", "quadrupole_coupling_size_MHz": 0.956, "highest_NQR_line_MHz": 0.281}, "O3": {"Vzz_1e21_V_per_m2": -19.4, "asymmetry": 0.58, "Vzz_axis": "at 86° to its shortest bond (to C)", "isotope": "17O", "quadrupole_coupling_size_MHz": 12.0, "highest_NQR_line_MHz": 3.41}, "O4": {"Vzz_1e21_V_per_m2": -0.89, "asymmetry": 0.95, "Vzz_axis": "at 82° to its shortest bond (to C)", "isotope": "17O", "quadrupole_coupling_size_MHz": 0.55, "highest_NQR_line_MHz": 0.147}, "O5": {"Vzz_1e21_V_per_m2": -1.66, "asymmetry": 0.45, "Vzz_axis": "towards a neighbouring C", "isotope": "17O", "quadrupole_coupling_size_MHz": 1.03, "highest_NQR_line_MHz": 0.298}, "O6": {"Vzz_1e21_V_per_m2": 0.86, "asymmetry": 0.47, "Vzz_axis": "at 85° to its shortest bond (to C)", "isotope": "17O", "quadrupole_coupling_size_MHz": 0.534, "highest_NQR_line_MHz": 0.154}, "O7": {"Vzz_1e21_V_per_m2": 0.45, "asymmetry": 0.74, "Vzz_axis": "at 77° to its shortest bond (to C)", "isotope": "17O", "quadrupole_coupling_size_MHz": 0.278, "highest_NQR_line_MHz": 0.077}, "O8": {"Vzz_1e21_V_per_m2": 2.37, "asymmetry": 0.31, "Vzz_axis": "at 89° to its shortest bond (to C)", "isotope": "17O", "quadrupole_coupling_size_MHz": 1.46, "highest_NQR_line_MHz": 0.431}, "Se": {"Vzz_1e21_V_per_m2": 27.8, "asymmetry": 0.76}}}, "structure": {"cell": {"a": 8.291, "b": 8.322, "c": 13.994, "alpha": 93.86, "beta": 104.89, "gamma": 115.32}, "sites": [["Fe", "2i", 0.0207, 0.3423, 0.2574], ["Fe", "2i", 0.2184, 0.581, 0.8583], ["H", "2i", 0.0394, 0.558, 0.4141], ["H", "2i", 0.0699, 0.3031, 0.5201], ["H", "2i", 0.1335, 0.8419, 0.2], ["H", "2i", 0.183, 0.9, 0.466], ["H", "2i", 0.2102, 0.1915, 0.5445], ["H", "2i", 0.2808, 0.0367, 0.3838], ["H", "2i", 0.3133, 0.4297, 0.5855], ["H", "2i", 0.2951, 0.2358, 0.8196], ["H", "2i", 0.3576, 0.8498, 0.2323], ["H", "2i", 0.354, 0.1702, 0.7164], ["H", "2i", 0.3808, 0.7365, 0.4824], ["H", "2i", 0.4364, 0.682, 0.3752], ["H", "2i", 0.4494, 0.4039, 0.7683], ["H", "2i", 0.5028, 0.9098, 0.423], ["C", "2i", 0.0123, 0.8485, 0.8271], ["C", "2i", 0.0425, 0.5707, 0.3371], ["C", "2i", 0.1461, 0.7766, 0.686], ["C", "2i", 0.1574, 0.2725, 0.6766], ["C", "2i", 0.1743, 0.9044, 0.3868], ["C", "2i", 0.1884, 0.3018, 0.5753], ["C", "2i", 0.2077, 0.7526, 0.3412], ["C", "2i", 0.2145, 0.775, 0.2347], ["C", "2i", 0.2251, 0.3547, 0.3402], ["C", "2i", 0.2695, 0.4427, 0.9399], ["C", "2i", 0.2817, 0.7551, 0.9577], ["C", "2i", 0.3253, 0.2722, 0.7507], ["C", "2i", 0.3923, 0.7705, 0.4096], ["C", "2i", 0.4308, 0.7091, 0.8315], ["O", "2i", 0.0015, 0.1072, 0.6693], ["O", "2i", 0.0308, 0.9706, 0.8801], ["O", "2i", 0.1296, 0.4226, 0.718], ["O", "2i", 0.2534, 0.8461, 0.6443], ["O", "2i", 0.302, 0.3624, 0.9988], ["O", "2i", 0.3273, 0.8704, 0.0243], ["O", "2i", 0.3553, 0.3514, 0.393], ["O", "2i", 0.4344, 0.2131, 0.1884], ["Se", "2i", 0.1032, 0.5356, 0.1455]], "relaxed_in": "r²SCAN+rVV10", "starting_structure": "a measured one from the Crystallography Open Database"}, "ground_state": {"method": "r²SCAN+rVV10", "program": "dft", "energy_above_hull_meV_per_atom": 278, "magnetic_order": "none"}, "notes_on_the_results": {"notes": ["By Löwdin's projections, O1's p orbital along the axis of Vzz holds 1.87 electrons, and the two across it 1.44 each on average; O3's p orbital along the axis of Vzz holds 1.90 electrons, and the two across it 1.43 each on average; O8's p orbital along the axis of Vzz holds 1.46 electrons, and the two across it 1.54 each on average. These counts move charge from anions to cations, so they compare only between sites with like neighbours, and to about 0.03 electron. In our tests such counts followed large changes of a gradient, but not always those of about 10%.", "Where the asymmetry is near 1, Vzz's sign and axis say little."]}, "run_times": {"this_property": ["r²SCAN+rVV10 single point with electric field gradients (78 atoms, 60 k-points): 1.7 min on 16 vCPUs (Intel Xeon).", "r²SCAN+rVV10 single point (78 atoms, 60 k-points): 3.4 min on 16 vCPUs (Intel Xeon).", "Together these used 82 vCPU-minutes."]}}